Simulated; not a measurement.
{"formula": "Ga2AsP", "space_group": "R3m", "property": "pair of antisites", "of": {"defect": "As and Ga on each other's sites", "charge": 0}, "method": {"name": "r²SCAN supercell, relaxed in a fixed cell", "program": "dft", "known_error": "It wasn't checked against measurement; in seven tests a larger cell changed it by up to 0.34 eV, and may change it by more where the two atoms aren't neighbours or leave their sites."}, "notes": ["Two nearby atoms of unlike elements, from among As and Ga, were exchanged in a supercell of 64 atoms that repeats every 11.1 Å, and all atoms were relaxed in the fixed cell.", "Only the neutral defect was calculated, though in a crystal with a gap a charged one may cost less.", "An element's sites are numbered in the order in which the structure lists them.", "The remaining notes are on the crystal's structure and ground state.", "The gap in r²SCAN is typically 20 to 30% too narrow, by our tests."], "caution": "The crystal's structure or ground state is in some doubt; see the notes after the results.", "values": {"energy_to_exchange_two_nearby_atoms_eV": 2.77}, "structure": {"cell": {"a": 3.93, "c": 19.261}, "sites": [["Ga", "3a", 0, 0, 0], ["Ga", "3a", 0, 0, 0.4952], ["As", "3a", 0, 0, 0.6224], ["P", "3a", 0, 0, 0.1226]], "relaxed_in": "r²SCAN", "starting_structure": "a calculated one from the Materials Project"}, "ground_state": {"method": "r²SCAN", "program": "dft", "energy_above_hull_meV_per_atom": 10, "magnetic_order": "none"}, "notes_on_the_results": {"notes": ["The cheapest pair is As–Ga1 (2.42 Å), whose exchange takes 2.77 eV.", "The mean distance to the atoms that were nearest to each site goes from 2.43 to 2.38 Å with Ga on As's site (3 Ga and 1 As) and from 2.41 to 2.44 Å with As on Ga1's site (1 Ga, 2 As and 1 P).", "The crystal's gap in r²SCAN is 1.46 eV, and the swap leaves no level deep in it, and no free electrons or holes. Its empty levels lie down to about 0.1 eV under the conduction band, and its filled levels lie up to about 0.1 eV above the valence band.", "A learned potential (PET-OMat) gave DFT its first guesses, and found no other low minimum by pushing the atoms around this pair, leaving aside any in which it goes back. Also relaxed: As–Ga2 (2.45 Å), 0.46 eV higher.", "The remaining notes are on the crystal's structure and ground state.", "Another structure of this formula, one from Alexandria in space group I-42d, lies 6 meV per atom below the crystal."]}, "run_times": {"this_property": ["The learned potential PET-OMat, relaxations of a supercell with an antisite pair (64 atoms, 2 defect positions): 21 s on 16 vCPUs (Intel Xeon).", "r²SCAN relaxation in a fixed cell, 3 runs (64 atoms, 4 k-points): from 20 s (4 steps) to 27 s (5 steps) on 16 vCPUs (AMD EPYC), summing to 70 s.", "r²SCAN single point, 5 runs (64 atoms): from 22 s (4 k-points, spin-polarised) to 79 s (3×3×3 k-mesh) on 16 vCPUs (AMD EPYC), summing to 3.1 min.", "r²SCAN single point, 2 runs (4 atoms): 6 s (432 k-points) and 10 s (64 k-points) on 4 vCPUs (AMD EPYC).", "Together these used 75 vCPU-minutes.", "Its runs, timed or not, include those on the perfect crystal."]}}